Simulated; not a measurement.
{"property": "capture of carriers at a defect's level", "host": "bixbyite In₂O₃", "formula": "In2O3", "space_group": "Ia-3", "defect": "Mg on a site of In next to Zn on a site of In", "symbol": "Mg_In–Zn_In", "level": "(+1/0)", "lies_on": "site 2 of In's 2 kinds (6 O at a mean 2.19 Å in the crystal) and site 2 of In's 2 kinds (6 O at a mean 2.19 Å in the crystal)", "series": ["Capture at the levels of Mg_In–Zn_In in bixbyite In₂O₃", "Capture at the (+1/0) level of Mg_In in bixbyite In₂O₃, alone and with a neighbouring defect", "Capture at the (+1/0) level of Zn_In in bixbyite In₂O₃, alone and with a neighbouring defect"], "method": "Every value is calculated by DFT, and not measured, in our plane-wave PAW DFT code. Each is under its method's name: the screened hybrid HSE06; DD-r²SCAN, which is r²SCAN with a share of 1/ε∞ = 0.232 of unscreened exact exchange; the middle-range hybrid HISS; or plain r²SCAN, whose gap is too narrow. The cell has 160 sites, on r²SCAN's lattice, with one mean-value k-point and smooth cutoffs centred on 510 eV (HSE06 and HISS) and 540 eV (DD-r²SCAN and r²SCAN). Each charge's start came from a search of many sites, shapes and spins in r²SCAN and HSE06, on an earlier build. HSE06 relaxed those starts. To find two states that a downhill path joins, one charge's structure is then given the other charge and relaxed. Each method relaxed both states at those spins, and followed each along the line through the minima, with closed shells kept unpolarised. Lower electronic states were searched for at both minima's structures, and not at the other points. The points take a looser SCF tolerance than the default, which moved a test's energy by under 0.2 meV. Where the carrier leaves its orbital on the defect, the difference of the two curves is extended as a straight line. Levels have Kumagai and Oba's correction (Phys. Rev. B 89, 195205), and count from that method's own band edges. The ions beyond the cell are added, as a second vibration that a point charge displaces, to the relaxation energies, Huang–Rhys factors, light, barriers and cross-sections. Cross-sections follow Alkauskas, Yan and Van de Walle (Phys. Rev. B 90, 075202), on each method's anharmonic curves. All take HSE06's electron–phonon coupling with the bands within 26 meV of the edge, uncorrected for the cell's charge, and a point charge's Sommerfeld factor at HSE06's harmonic mean mass. That analysis is by our own code. There is no spin–orbit coupling, dispersion term, vibrational entropy or narrowing of the gap by vibrations.", "lab_check": {"result": "This kind missed most of the marks that were set before it was compared with measurements. Only its levels passed. The figures are HSE06's, mostly for Si, Ge and GaN, and no gate oxide or silicon nitride was checked.", "levels": "Passed in HSE06 and DD-r²SCAN, and missed in the other two. 55 of 57 were found, and missed by 0.13 eV on average (10% of the gap), and by up to 0.67. DD-r²SCAN's missed by 0.13, HISS's by 0.18 and r²SCAN's by 0.28. Differences within a host missed by 0.14 eV, which is 90% of their mean size, though those over 0.2 eV had the right sign in 93% of pairs. The only three in oxides (Ga₂O₃ and ZnO) were all about 0.4 eV too shallow (34 to 71% of their depth). HSE06's gaps of GaN and AlN are 8% too narrow, and the other hybrids' 5 to 16% too wide. Oxides' gaps may be further off.", "relaxation_energies": "Missed. 20 were too large by 0.17 eV on average (53% of the measured mean), as an offset and not a factor, and the other hybrids' were larger still. In GaN about 0.07 eV of that comes from how the measured ones are defined. Changes within a host were good to 28%, and those over 0.1 eV had the right sign in 96% of pairs. Ten phonon energies were 37% too low, largely as they leave out the ions beyond the cell.", "light": "Missed. All 16 energies were too low, by 0.45 eV on average (17%; DD-r²SCAN's missed by 12% and HISS's by 11%) and by up to 1.3 in ZnO, though changes over 0.2 eV within a host all had the right sign. Ten widths in GaN were within 11% on average, but their order was unreliable.", "cross_sections": "Missed badly. 30 of 44 got a value. The 16 that release under three times their relaxation energy were off by a median factor of 10, and by up to 10⁵. The other 14 were off by a median factor of about 6,000, and by up to 10¹⁰ or more, nearly all too low, as were all 7 at attractive centres.", "barriers": "Missed. The cross-sections' own had a value for only 11, which missed by 0.02 eV on average, or as much as their size. Of the 16 classical barriers on the curves, 8 were under 0.1 eV, and the rest were 0.12 to 2.3 eV. So a high barrier or a small cross-section here doesn't show that the real capture is slow."}, "known_error": "A random sample, of 69 levels of 25 defects, was repeated in HSE06 in a cell about twice as large, at one k-point. In gaps over 2 eV the levels moved by 0.3% of the gap on average, the relaxation energies by 1.5% of their mean and the barriers by 5% of theirs. In narrower gaps those were 1.3%, 7% and 27%, the last mostly in a few cases. Cross-sections typically moved under twofold, but at worst by over 10⁵ (in Ge). By the later, fuller set of those repeats, about one in nine distances between the minima, and one in seven Huang–Rhys factors, moved by 10% or more. Searching 26 crossings in all coordinates changed their barriers by about 20% of their mean, and lowered 5 by over 0.1 eV. In a small cell, VASP's HSE06 repeated 172 sums of the two relaxation energies to 0.3% of their mean in the wider gaps, and to 0.5% in the narrower. In one more it ended in another electronic state, and was 55% higher. A barrier that rests on an extended curve is rough. Searching 61 defects again, with three times the random moves, found a lower state at 7 of their 183 stable charges (4%).", "definitions": "Q is the mass-weighted distance along the straight line from the higher charge's minimum (x = 0) to the lower's (x = 1). A charge's relaxation energy is its energy at the other's structure above its own minimum. Its phonon energy is from the cell's curvature along Q about that minimum, and its Huang–Rhys factor counts the phonons in its relaxation. A barrier on the curves is the least classical energy at which the two states meet, with the carrier at its band's edge. Tunnelling or a crossing off the line can make a real activation energy far lower, and a repulsive centre's field adds to it. Marcus's is (released − λ)²/4λ, for the mean relaxation energy λ, where the two are within twofold. A capture is inverted if it releases more than the final charge's relaxation energy. Light's energies are vertical ones, between the level and that band's edge. They're given where they lie in the gap and both charges keep the carrier on the defect, and don't show that it glows. A width is at half height, for a Gaussian. It takes one vibration along the line for all those in the cell, and so is narrower than they would give wherever soft and stiff ones both take part. A cross-section is for direct capture by many phonons alone, into one final structure, and is the coefficient over √(3kT/m), with the density-of-states mass. It leaves out capture through excited or hydrogen-like states, other vibrations, Auger capture and light, so a real one can be far larger. The carrier is taken to be in its band, though many oxides trap holes by themselves. A host's atom between the sites, with an empty site beside it, has sometimes just swung aside by about 1 Å, with its bonds whole. A small v is a vacancy.", "notes_with_values_in_HSE06_unless_they_name_another_method": ["In this host HSE06 traps a hole with no defect, about 0.12 eV from its band's edge. So a defect binds one only by as much as its level is deeper than that.", "Some of these results are doubtful; see the notes after them."], "band_gap_eV": {"HSE06": 2.6, "DD-r²SCAN": 3.52, "HISS": 3.55, "r²SCAN": 1.67}, "level_above_valence_band_eV": {"HSE06": 0.6, "DD-r²SCAN": 1.14, "HISS": 1.1, "r²SCAN": 0.23}, "distance_between_the_minima_u½Å": {"HSE06": 3.02, "DD-r²SCAN": 3.23, "HISS": 3.38, "r²SCAN": 1.38}, "longest_move_of_an_atom_Å": {"HSE06": 0.24, "DD-r²SCAN": 0.26, "HISS": 0.27, "r²SCAN": 0.09}, "part_of_each_relaxation_energy_from_ions_beyond_the_cell_eV": 0.22, "states": [{"charge": 1, "net_spin_μB": 1, "structure_in_HSE06": "One Zn lies on a 6-fold site of In, with 4 O at 1.98 to 2.12 Å. One Mg lies on a 6-fold site of In, with 6 O at 2.05 to 2.13 Å. Those two atoms are 3.45 Å apart. Of the host's other atoms, these have drawn together: O–O from 2.96 to 1.48 Å. Of the host's other atoms, these have drawn apart: In–O from 2.23 to 3.04 Å.", "relaxation_is_a_rough_one_from_an_extended_curve_in": "r²SCAN", "relaxation_energy_eV": {"HSE06": 0.68, "DD-r²SCAN": 0.89, "HISS": 1.09, "r²SCAN": 0.41}, "phonon_energy_meV": {"HSE06": 25, "DD-r²SCAN": 27, "HISS": 28, "r²SCAN": 31}, "Huang_Rhys_factor": {"HSE06": 21.0, "DD-r²SCAN": 28.0, "HISS": 35.0, "r²SCAN": 9.4}}, {"charge": 0, "net_spin_μB": 0, "structure_in_HSE06": "One Zn lies on a 6-fold site of In, with 5 O at 2.00 to 2.20 Å. One Mg lies on a 6-fold site of In, with 6 O at 2.04 to 2.14 Å. Those two atoms are 3.46 Å apart. Of the host's other atoms, these have drawn together: O–O from 2.96 to 1.48 Å. Of the host's other atoms, these have drawn apart: In–O from 2.23 to 3.03 Å.", "relaxation_energy_eV": {"HSE06": 1.13, "DD-r²SCAN": 1.25, "HISS": 1.34, "r²SCAN": 0.51}, "phonon_energy_meV": {"HSE06": 30, "DD-r²SCAN": 31, "HISS": 30, "r²SCAN": 35}, "Huang_Rhys_factor": {"HSE06": 33.0, "DD-r²SCAN": 37.0, "HISS": 40.0, "r²SCAN": 11.0}}], "electron_capture": {"reaction": "Mg_In–Zn_In(+1) + e⁻ → Mg_In–Zn_In(0)", "centre": "attractive", "energy_released_eV": {"HSE06": 2.01, "DD-r²SCAN": 2.38, "HISS": 2.45, "r²SCAN": 1.44}, "Marcus's_barrier_eV": {"HSE06": 0.33, "DD-r²SCAN": 0.4, "HISS": 0.31, "r²SCAN": 0.52}, "emitted_light_eV": {"HSE06": 0.87, "DD-r²SCAN": 1.13, "HISS": 1.11, "r²SCAN": 0.94}, "its_width_at_0_K_eV": {"HSE06": 0.49, "DD-r²SCAN": 0.5, "HISS": 0.5, "r²SCAN": 0.39}, "absorbed_light_that_frees_the_carrier_eV": {"DD-r²SCAN": 3.26, "HISS": 3.54}, "doubts_on_the_cross_section": "With the coupling at Mg_In–Zn_In(+1) instead, HSE06 gives 5.9e-18 cm². An attractive centre often captures much faster through its hydrogen-like states.", "direct_multiphonon_cross_section_at_300_K_cm²": {"HSE06": 8.9e-17, "DD-r²SCAN": 5.4e-18, "HISS": 8.3e-18}, "its_range_among_the_hybrids_in_decades": 1.2, "in_HSE06": {"coupling_eV_per_u½Å": 0.0084, "coupling_taken_at": "Mg_In–Zn_In(0)", "Sommerfeld_factor_at_300_K": 7.3, "coefficient_at_300_K_cm³_per_s": 2.2e-09, "cross_section_cm²": {"150 K": 3.5e-17, "450 K": 1.7e-16}, "its_activation_energy_near_300_K_eV": 0.04}}, "hole_capture": {"reaction": "Mg_In–Zn_In(0) + h⁺ → Mg_In–Zn_In(+1)", "centre": "neutral", "energy_released_eV": {"HSE06": 0.6, "DD-r²SCAN": 1.14, "HISS": 1.1, "r²SCAN": 0.23}, "barrier_rests_on_an_extended_curve_in": "DD-r²SCAN, HISS and r²SCAN", "barrier_on_the_curves_eV": {"HSE06": 0.0, "DD-r²SCAN": 0.01, "HISS": 0.0, "r²SCAN": 0.02}, "Marcus's_barrier_eV": {"HSE06": 0.03, "DD-r²SCAN": 0.0, "HISS": 0.0, "r²SCAN": 0.03}, "emitted_light_eV": {"DD-r²SCAN": 0.26}, "absorbed_light_that_frees_the_carrier_eV": {"HSE06": 1.73, "DD-r²SCAN": 2.39, "HISS": 2.44, "r²SCAN": 0.73}, "doubts_on_the_cross_section": "A value over 8.5e-15 cm² passes what s-wave scattering allows at 300 K, so it only shows that the capture is very fast.", "direct_multiphonon_cross_section_at_300_K_cm²": {"HSE06": 1.2e-14, "DD-r²SCAN": 8.1e-15, "HISS": 9.7e-15}, "its_range_among_the_hybrids_in_decades": 0.2, "in_HSE06": {"coupling_eV_per_u½Å": 0.012, "coupling_taken_at": "Mg_In–Zn_In(+1)", "Sommerfeld_factor_at_300_K": 1.0, "coefficient_at_300_K_cm³_per_s": 6.1e-08, "cross_section_cm²": {"150 K": 1.8e-14, "450 K": 8.4e-15}, "its_activation_energy_near_300_K_eV": -0.02}}, "agreement_between_methods": {"the_level_lies": {"in the gap's lower half": "HSE06, DD-r²SCAN, HISS and r²SCAN"}, "the_lower_barrier_on_the_curves_is": {"the hole's": "HSE06, DD-r²SCAN, HISS and r²SCAN"}, "the_electron's_capture_is": {"inverted": "HSE06, DD-r²SCAN, HISS and r²SCAN"}, "the_hole's_capture_is": {"not inverted": "HSE06 and r²SCAN", "inverted": "DD-r²SCAN and HISS"}, "range_of_λ_among_the_hybrids_as_percent_of_its_mean": 29}, "atoms_in_HSE06": {"orbital_that_takes_the_carrier": "By Löwdin's projections at x = 0.5 and one k-point, which can make like atoms differ, it has 60% on O10 (mostly p), 8% on O11 (mostly p) and 5% on O3 (mostly p), and 4% on the half of the atoms that is furthest from the defect.", "bonds_and_near_distances_that_change_most_Å_from_+1_to_0": ["O10–Zn1 2.583 → 2.197", "In1–O10 2.270 → 2.157", "In2–O10 2.264 → 2.153", "O2–Zn1 1.976 → 2.073", "In4–O6 2.284 → 2.196", "O6–Zn1 2.121 → 2.204"], "columns": "atom | place at x = 0, in Å from the defect's middle | move to x = 1, in Å | moments at x = 0 and 1, in μB | Bader charges likewise", "nearest_atoms": ["Zn1 | -1.18 -1.23 -0.25 | 0.08 -0.09 0.08 | 0.01 0.00 | 1.34 1.35", "Mg1 | 1.18 1.23 0.25 | -0.01 0.02 0.01 | 0.00 0.00 | 1.76 1.76", "O1 | -2.46 -2.25 0.84 | -0.10 0.02 -0.02 | 0.03 0.00 | -1.30 -1.31", "O2 | -2.40 -0.23 -1.45 | 0.04 -0.03 0.02 | 0.00 0.00 | -1.30 -1.30", "O3 | -0.24 -0.04 1.12 | 0.00 0.10 0.03 | 0.03 0.00 | -1.36 -1.38", "O4 | 0.73 0.76 -1.70 | 0.01 0.01 0.01 | 0.00 0.00 | -0.77 -0.77", "O5 | 2.60 2.47 1.16 | 0.00 0.01 0.01 | 0.00 0.00 | -1.37 -1.37", "O6 | -0.22 -2.43 -1.72 | 0.01 -0.04 -0.11 | 0.03 0.00 | -1.29 -1.30", "O7 | 2.54 -0.29 0.85 | 0.01 0.02 -0.01 | 0.00 0.00 | -1.37 -1.37", "O8 | 1.72 1.86 -1.71 | 0.00 0.01 0.00 | 0.00 0.00 | -0.78 -0.79", "O9 | -0.14 2.80 0.83 | 0.00 0.05 0.00 | 0.00 0.00 | -1.36 -1.37", "O10 | 0.34 -2.89 1.01 | -0.13 0.18 -0.09 | 0.77 0.00 | -0.83 -1.31", "In1 | 1.19 -1.20 2.26 | -0.03 -0.05 -0.08 | 0.00 0.00 | 1.97 1.97", "In2 | -1.41 -3.48 2.31 | 0.07 0.04 -0.09 | 0.00 0.00 | 1.98 1.97", "In3 | 1.22 -3.78 -0.74 | -0.05 0.04 0.11 | 0.00 0.00 | 1.98 1.97", "In4 | -1.34 -4.09 -2.81 | 0.01 0.01 0.00 | 0.00 0.00 | 1.96 1.96", "O11 | 2.12 -4.85 0.89 | 0.05 -0.06 0.00 | 0.09 0.00 | -1.28 -1.31"]}, "curves_in_HSE06": {"columns": "x | Q in u½Å | the cell's energy in eV above its own minimum, of Mg_In–Zn_In(+1) | of Mg_In–Zn_In(0). Brackets mark a point that the curve leaves out, as one charge's electrons are changing their state there or before it, and a dash one that wasn't obtained.", "points": ["-1.78 | -5.40 | 2.603 | (5.972)", "-1.32 | -4.00 | 1.405 | 4.434", "-0.88 | -2.67 | 0.611 | 3.043", "-0.47 | -1.42 | 0.165 | 1.901", "0.00 | 0.00 | 0.000 | 0.912", "0.25 | 0.76 | 0.041 | 0.524", "0.50 | 1.51 | 0.151 | 0.238", "0.75 | 2.27 | 0.300 | 0.061", "1.00 | 3.02 | 0.453 | 0.000", "1.38 | 4.18 | (0.732) | 0.157", "1.74 | 5.25 | (1.231) | 0.632", "2.06 | 6.24 | – | 1.448", "2.36 | 7.15 | – | 2.668"]}, "host_crystal": {"primitive_cell_Å": ["5.0785 5.0785 5.0785", "5.0785 -5.0785 -5.0785", "-5.0785 5.0785 -5.0785"], "supercell_matrix": [[-1, 1, 0], [-1, -1, -2], [-1, -2, -1]], "nearest_image_Å": 14.4, "means_over_directions_in_r²SCAN": {"optical_permittivity": 4.31, "static_permittivity": 10.5, "mean_longitudinal_optical_phonon_meV": 70}, "masses_of_one_band_and_valley_in_HSE06": {"electron": {"density_of_states": 0.22, "harmonic_mean": 0.22}, "hole": {"density_of_states": 5.0, "harmonic_mean": 4.4}}}, "notes_on_the_results": {"notes_with_values_in_HSE06_unless_they_name_another_method": ["In DD-r²SCAN the carrier changes its orbital on the defect between the minima. The curves keep to one orbital, so barriers beyond that change are less sure.", "In HISS the curves leave out one or more points at or between the minima, from where the energy or slope breaks from their trend, so barriers beyond that are less sure.", "In r²SCAN an atom ended over 0.25 Å from its start, so the values are for another structure than HSE06's."]}, "run_times": ["HSE06 relaxation and search for lower electronic states in our DFT code, 3 runs (160 atoms): 24 to 38 s each on one H100.", "HSE06 in our DFT code: both charges' relaxations, the points of both curves, and the searches for lower electronic states (160 atoms): 254 s on one H100.", "HSE06 relaxation of the perfect supercell, and band edges in the primitive cell, in our DFT code (160 atoms): 18 s on one H200.", "HSE06 electron–phonon couplings with the band edges in our DFT code (160 atoms): 240 s on one H100.", "DD-r²SCAN in our DFT code: both charges' relaxations, the points of both curves, and the searches for lower electronic states (160 atoms): 289 s on one H100.", "DD-r²SCAN relaxation of the perfect supercell, and band edges in the primitive cell, in our DFT code (160 atoms): 17 s on one H100.", "HISS in our DFT code: both charges' relaxations, the points of both curves, and the searches for lower electronic states (160 atoms): 288 s on one H100.", "HISS relaxation of the perfect supercell, and band edges in the primitive cell, in our DFT code (160 atoms): 38 s on one H200.", "r²SCAN in our DFT code: both charges' relaxations, the points of both curves, and the searches for lower electronic states (160 atoms): 894 s on 32 vCPUs (Intel Xeon 6975P-C).", "r²SCAN relaxation of the perfect supercell, and band edges in the primitive cell, in our DFT code (160 atoms): 28 s on 32 vCPUs (AMD EPYC)."]}